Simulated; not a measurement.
{"material": "TaPd₂ on H-terminated diamond(110)", "family": "contacts to diamond", "design": {"semiconductor": "diamond", "face": "(110)", "contact": "TaPd2", "termination": "H"}, "name": "TaPd₂ on H-terminated diamond(110)", "semiconductor": "diamond", "semiconductor_face": "(110)", "contact": "TaPd2", "contact_structure": "relaxed from COD 1523675", "contact_space_group": "Immm", "spin": "none, so any magnetic order is left out", "terminating_element": "H", "segregated_element": null, "method": "Periodic cells of alternating semiconductor and contact, each with two interfaces and its own orientation of the contact, which takes the strain. The learned potential PET-MAD chose each cell's endings and arrangement. Our DFT code then relaxed all but the semiconductor's middle in r²SCAN (PAW, 480 eV). A barrier joins r²SCAN's Fermi level to the bulk's HSE06 band edges through the electrostatic potential in that middle, with spin–orbit coupling in the valence edge. It and the interface energy are means of the cell's two interfaces. The interface energy is against the bulk semiconductor and the strained contact, whose strain energy is the learned potential's, at the chemical potentials given, which are in the middle of any range that is left free, and against the pure element for any added atoms. That with no reservoir has each cell at the potentials that favour it least, of those that the two crystals allow. A relaxation has settled once its forces are under 0.12 eV/Å and the next step promises under 0.03 eV, or once they are under 0.35 eV/Å and two steps have gained under 0.03 eV.", "check_against_measurements": {"summary": "This method failed its comparison with measurements on such contacts. Against published hole barriers of 38 contacts on bare or terminated diamond, it was 0.62 eV off (root mean square), and 0.31 eV too high on average. The difference between two contacts or terminations was 0.66 eV off, which ties with the 0.67 eV of predicting none. Compounds and interface energies are unchecked. That comparison came before terminated faces were made to keep their order, and a rerun of most of those cases was no better. The calculated gap is 5.30 eV, against a measured 5.47 (as quoted by Baumann and Nemanich, Journal of Applied Physics 83, 2072, 1998). So these values are this method's, and aren't known to be a real contact's.", "properties": {}}, "notes": ["every interface is clean and at 0 K; the search lets the outer 3 to 4 Å of each crystal mix, which for a reactive metal can take up most or all of the contact, as that may be only 11 Å thick", "the search is short and can miss the lowest arrangement, and the barriers have no image lowering or band bending", "the k-mesh is shifted to leave out the zone's centre, so states at a band's very edge aren't sampled; a negative barrier means that the Fermi level lies in the band, and its size is rough", "VASP supplied the band edges' small steps from the k-mesh to the true extrema, and the spin–orbit shift", "each face has one terminating atom for each of its outer atoms, and the search favoured arrangements that keep that layer on it under the contact"], "caution": "Some of these results are doubtful; see the notes after them.", "electron_barrier_eV": 4.84, "hole_barrier_eV": 0.46, "hse06_band_gap_eV": 5.3, "interface_energy_J_per_m2": 0.89, "interface_energy_with_no_reservoir_J_per_m2": 1.28, "values_are": "means over the cells", "cells_without_a_result": 0, "barrier_standard_error_eV": 0.08, "barrier_standard_error_is": "from the 0.14 eV by which such a contact's cells usually scatter", "chemical_potentials_against_the_elements_eV": {"C": 0.0, "Ta": -0.7, "Pd": -0.35}, "cells": [{"contact_face": "(101)", "contact_strains_percent": [4.5, 0.4], "area_angstrom2": 53.8, "formula": "C168H24Pd30Ta12", "electron_barrier_eV": 4.85, "hole_barrier_eV": 0.45, "interface_energy_J_per_m2": 0.87, "k_mesh": [6, 4, 1], "largest_force_eV_per_angstrom": 0.176, "relaxation_settled": true, "thickest_mixed_layer_angstrom": 0.0, "contact_atoms": 42, "contact_atoms_over_3.6_angstrom_from_the_semiconductors": 36, "structure_from_the_learned_potential": {"lattice_angstrom": [[5.035, 0.0, 0.0], [0.0, 10.682, 0.0], [-2.074, -3.683, 33.781]], "species": ["Pd", "Pd", "Pd", "Ta", "Ta", "Ta", "Pd", "Pd", "Pd", "Pd", "Pd", "Pd", "H", "H", "H", "H", "H", "H", "H", "H", "H", "H", "H", "H", "C", "C", "C", "C", "C", "C", "C", "C", "C", "C", "C", "C", "C", "C", "C", "C", "C", "C", "C", "C", "C", "C", "C", "C", "C", "C", "C", "C", "C", "C", "C", "C", "C", "C", "C", "C", "C", "C", "C", "C", "C", "C", "C", "C", "C", "C", "C", "C", "C", "C", "C", "C", "C", "C", "C", "C", "C", "C", "C", "C", "C", "C", "C", "C", "C", "C", "C", "C", "C", "C", "C", "C", "C", "C", "C", "C", "C", "C", "C", "C", "C", "C", "C", "C", "C", "C", "C", "C", "C", "C", "C", "C", "C", "C", "C", "C", "C", "C", "C", "C", "C", "C", "C", "C", "C", "C", "C", "C", "C", "C", "C", "C", "C", "C", "C", "C", "C", "C", "C", "C", "C", "C", "C", "C", "C", "C", "C", "C", "C", "C", "C", "C", "C", "C", "C", "C", "C", "C", "C", "C", "C", "C", "C", "C", "C", "C", "C", "C", "C", "C", "C", "C", "C", "C", "C", "C", "C", "C", "C", "C", "C", "C", "C", "C", "C", "C", "C", "C", "H", "H", "H", "H", "H", "H", "H", "H", "H", "H", "H", "H", "Pd", "Pd", "Pd", "Pd", "Pd", "Pd", "Ta", "Ta", "Ta", "Pd", "Pd", "Pd", "Pd", "Pd", "Pd", "Ta", "Ta", "Ta", "Pd", "Pd", "Pd", "Pd", "Pd", "Pd", "Ta", "Ta", "Ta", "Pd", "Pd", "Pd"], "cartesian_positions_angstrom": [[4.337, 4.657, -13.871], [0.973, 8.219, -13.865], [2.646, 1.087, -13.864], [3.433, 7.166, -12.877], [1.744, 3.604, -12.878], [0.058, 0.035, -12.869], [4.273, 2.514, -12.155], [0.937, 6.083, -12.15], [2.596, 9.63, -12.143], [3.415, 5.058, -11.336], [1.7, 1.493, -11.329], [5.062, 8.62, -11.31], [0.01, 10.115, -9.075], [1.267, 8.574, -9.079], [3.781, 5.031, -9.077], [2.53, 2.993, -9.072], [5.036, 2.998, -9.079], [2.522, 10.119, -9.08], [0.006, 6.553, -9.072], [1.254, 1.468, -9.076], [3.777, 8.583, -9.071], [3.788, 1.46, -9.077], [2.52, 6.55, -9.076], [1.267, 5.029, -9.069], [-0.002, 7.142, -8.149], [1.258, 4.434, -8.15], [-0.001, 3.581, -8.152], [3.781, 0.871, -8.154], [2.517, 3.584, -8.149], [0.002, 0.018, -8.147], [3.777, 7.989, -8.146], [2.518, 0.022, -8.154], [2.521, 7.139, -8.153], [1.26, 7.988, -8.148], [1.257, 0.864, -8.146], [3.776, 4.428, -8.146], [0.001, 9.786, -6.921], [1.258, 1.785, -6.924], [2.52, 2.666, -6.926], [-0.001, 6.228, -6.922], [3.777, 5.345, -6.925], [2.517, 6.227, -6.925], [-0.002, 2.668, -6.925], [2.518, 9.791, -6.923], [3.776, 8.905, -6.921], [1.257, 5.346, -6.922], [1.261, 8.904, -6.921], [3.778, 1.781, -6.923], [1.257, 0.891, -5.66], [0.001, 7.121, -5.663], [0.0, 10.679, -5.661], [3.778, 4.451, -5.662], [2.52, 3.559, -5.666], [0.0, 3.559, -5.666], [1.26, 4.451, -5.664], [3.777, 0.889, -5.664], [2.517, 7.119, -5.663], [1.259, 8.012, -5.661], [3.777, 8.011, -5.66], [2.516, 10.681, -5.661], [3.776, 8.899, -4.401], [0.001, 9.788, -4.403], [1.259, 5.339, -4.403], [3.778, 1.778, -4.405], [1.26, 1.781, -4.402], [3.778, 5.338, -4.404], [-0.0, 6.231, -4.405], [2.519, 2.672, -4.405], [1.26, 8.898, -4.403], [2.52, 6.229, -4.402], [2.517, 9.79, -4.403], [0.0, 2.673, -4.405], [0.0, 7.121, -3.147], [3.777, 4.451, -3.147], [0.0, 0.0, -3.147], [3.777, 8.011, -3.147], [0.0, 3.561, -3.147], [3.777, 0.89, -3.147], [2.518, 7.121, -3.147], [1.259, 4.451, -3.147], [2.518, 0.0, -3.147], [1.259, 8.011, -3.147], [2.518, 3.561, -3.147], [1.259, 0.89, -3.147], [1.259, 8.902, -1.888], [0.0, 6.231, -1.888], [1.259, 1.78, -1.888], [0.0, 9.792, -1.888], [1.259, 5.341, -1.888], [0.0, 2.67, -1.888], [3.777, 8.902, -1.888], [2.518, 6.231, -1.888], [3.777, 1.78, -1.888], [2.518, 9.792, -1.888], [3.777, 5.341, -1.888], [2.518, 2.67, -1.888], [2.518, 0.0, -0.629], [1.259, 8.011, -0.629], [2.518, 3.561, -0.629], [1.259, 0.89, -0.629], [2.518, 7.121, -0.629], [1.259, 4.451, -0.629], [0.0, 0.0, -0.629], [3.777, 8.011, -0.629], [0.0, 3.561, -0.629], [3.777, 0.89, -0.629], [0.0, 7.121, -0.629], [3.777, 4.451, -0.629], [3.777, 1.78, 0.629], [2.518, 9.792, 0.629], [3.777, 5.341, 0.629], [2.518, 2.67, 0.629], [3.777, 8.902, 0.629], [2.518, 6.231, 0.629], [1.259, 1.78, 0.629], [0.0, 9.792, 0.629], [1.259, 5.341, 0.629], [0.0, 2.67, 0.629], [1.259, 8.902, 0.629], [0.0, 6.231, 0.629], [0.0, 3.561, 1.888], [3.777, 0.89, 1.888], [0.0, 7.121, 1.888], [3.777, 4.451, 1.888], [0.0, 0.0, 1.888], [3.777, 8.011, 1.888], [2.518, 3.561, 1.888], [1.259, 0.89, 1.888], [2.518, 7.121, 1.888], [1.259, 4.451, 1.888], [2.518, 0.0, 1.888], [1.259, 8.011, 1.888], [1.259, 5.341, 3.147], [0.0, 2.67, 3.147], [1.259, 8.902, 3.147], [0.0, 6.231, 3.147], [1.259, 1.78, 3.147], [0.0, 9.792, 3.147], [3.777, 5.341, 3.147], [2.518, 2.67, 3.147], [3.777, 8.902, 3.147], [2.518, 6.231, 3.147], [3.777, 1.78, 3.147], [2.518, 9.792, 3.147], [0.0, 3.563, 4.402], [0.002, -0.002, 4.404], [1.262, 4.453, 4.404], [5.034, 7.122, 4.408], [2.517, 7.12, 4.402], [3.777, 4.454, 4.405], [2.521, 3.56, 4.404], [1.258, 8.011, 4.405], [3.777, 0.89, 4.404], [3.775, 8.013, 4.4], [2.517, -0.0, 4.407], [1.259, 0.891, 4.398], [5.036, 6.23, 5.662], [1.262, 5.343, 5.665], [0.002, 2.672, 5.661], [2.525, 6.234, 5.665], [5.033, 9.791, 5.664], [3.782, 5.339, 5.662], [3.78, 1.782, 5.66], [2.519, 2.668, 5.663], [1.258, 8.903, 5.66], [2.515, 9.791, 5.662], [3.773, 8.898, 5.664], [1.259, 1.777, 5.659], [5.034, 7.124, 6.921], [5.04, 3.562, 6.922], [1.261, 4.447, 6.923], [2.517, 7.126, 6.927], [-0.004, 0.001, 6.924], [3.781, 4.444, 6.92], [2.519, 3.564, 6.922], [3.777, 8.007, 6.924], [3.776, 0.888, 6.921], [1.256, 8.007, 6.92], [2.517, 0.004, 6.921], [1.256, 0.885, 6.923], [1.26, 8.93, 8.143], [5.039, 2.649, 8.146], [3.773, 5.364, 8.141], [5.034, 9.771, 8.152], [3.78, 8.918, 8.151], [1.26, 1.799, 8.148], [-0.003, 6.21, 8.151], [2.516, 6.213, 8.152], [2.519, 2.646, 8.145], [2.524, 9.768, 8.145], [1.26, 5.363, 8.148], [3.78, 1.802, 8.147], [0.006, 3.249, 9.066], [3.783, 8.332, 9.075], [1.274, 8.32, 9.074], [2.515, 3.239, 9.066], [0.01, 10.348, 9.082], [1.265, 4.777, 9.072], [2.51, 6.791, 9.082], [5.017, 6.804, 9.075], [1.264, 1.211, 9.078], [3.781, 4.767, 9.077], [3.785, 1.201, 9.071], [2.528, 10.363, 9.072], [2.536, 0.869, 11.233], [0.857, 7.997, 11.25], [4.192, 4.432, 11.258], [4.996, 10.55, 12.063], [1.627, 3.414, 12.076], [3.317, 6.982, 12.076], [2.502, 9.457, 12.797], [0.82, 5.89, 12.808], [4.166, 2.327, 12.81], [4.956, 8.405, 13.783], [1.595, 1.272, 13.785], [3.269, 4.837, 13.792], [0.69, 3.794, 14.653], [2.374, 7.363, 14.65], [4.049, 0.234, 14.65], [4.893, 6.284, 15.529], [1.533, 9.842, 15.54], [3.211, 2.719, 15.537], [2.365, 5.214, 16.416], [4.045, 8.773, 16.418], [0.686, 1.649, 16.418], [4.844, 4.159, 17.286], [1.486, 7.718, 17.287], [3.166, 0.595, 17.288], [3.993, 6.645, 18.169], [0.634, 10.205, 18.18], [2.317, 3.086, 18.17], [1.482, 5.573, 19.056], [3.157, 9.129, 19.057], [4.842, 2.016, 19.055]]}, "structure_relaxed_in_r2scan": {"lattice_angstrom": [[5.035, 0.0, 0.0], [0.0, 10.682, 0.0], [-2.067, -3.764, 33.708]], "species": ["Pd", "Pd", "Pd", "Ta", "Ta", "Ta", "Pd", "Pd", "Pd", "Pd", "Pd", "Pd", "H", "H", "H", "H", "H", "H", "H", "H", "H", "H", "H", "H", "C", "C", "C", "C", "C", "C", "C", "C", "C", "C", "C", "C", "C", "C", "C", "C", "C", "C", "C", "C", "C", "C", "C", "C", "C", "C", "C", "C", "C", "C", "C", "C", "C", "C", "C", "C", "C", "C", "C", "C", "C", "C", "C", "C", "C", "C", "C", "C", "C", "C", "C", "C", "C", "C", "C", "C", "C", "C", "C", "C", "C", "C", "C", "C", "C", "C", "C", "C", "C", "C", "C", "C", "C", "C", "C", "C", "C", "C", "C", "C", "C", "C", "C", "C", "C", "C", "C", "C", "C", "C", "C", "C", "C", "C", "C", "C", "C", "C", "C", "C", "C", "C", "C", "C", "C", "C", "C", "C", "C", "C", "C", "C", "C", "C", "C", "C", "C", "C", "C", "C", "C", "C", "C", "C", "C", "C", "C", "C", "C", "C", "C", "C", "C", "C", "C", "C", "C", "C", "C", "C", "C", "C", "C", "C", "C", "C", "C", "C", "C", "C", "C", "C", "C", "C", "C", "C", "C", "C", "C", "C", "C", "C", "C", "C", "C", "C", "C", "C", "H", "H", "H", "H", "H", "H", "H", "H", "H", "H", "H", "H", "Pd", "Pd", "Pd", "Pd", "Pd", "Pd", "Ta", "Ta", "Ta", "Pd", "Pd", "Pd", "Pd", "Pd", "Pd", "Ta", "Ta", "Ta", "Pd", "Pd", "Pd", "Pd", "Pd", "Pd", "Ta", "Ta", "Ta", "Pd", "Pd", "Pd"], "cartesian_positions_angstrom": [[4.325, 4.721, -13.801], [0.964, 8.282, -13.796], [2.644, 1.16, -13.796], [3.424, 7.22, -12.862], [1.747, 3.659, -12.864], [0.065, 0.094, -12.857], [4.274, 2.577, -12.084], [0.913, 6.137, -12.084], [2.59, 9.695, -12.082], [3.384, 5.137, -11.252], [1.711, 1.575, -11.248], [5.057, 8.695, -11.239], [-0.01, 10.117, -9.085], [1.259, 8.579, -9.085], [3.777, 5.02, -9.082], [2.514, 2.986, -9.078], [5.034, 2.989, -9.08], [2.52, 10.107, -9.078], [0.002, 6.544, -9.075], [1.251, 1.454, -9.086], [3.773, 8.573, -9.089], [3.771, 1.454, -9.084], [2.509, 6.555, -9.082], [1.258, 5.011, -9.081], [-0.001, 7.138, -8.155], [1.26, 4.43, -8.153], [0.004, 3.576, -8.157], [3.775, 0.872, -8.156], [2.516, 3.576, -8.153], [-0.005, 0.019, -8.155], [3.777, 7.99, -8.155], [2.52, 0.017, -8.157], [2.517, 7.142, -8.156], [1.257, 7.99, -8.156], [1.259, 0.861, -8.149], [3.777, 4.423, -8.15], [-0.005, 9.788, -6.926], [1.257, 1.782, -6.928], [2.517, 2.665, -6.924], [0.001, 6.228, -6.925], [3.778, 5.342, -6.929], [2.518, 6.228, -6.926], [-0.002, 2.665, -6.926], [2.515, 9.786, -6.927], [3.774, 8.902, -6.927], [1.258, 5.342, -6.925], [1.254, 8.904, -6.929], [3.775, 1.783, -6.927], [1.258, 0.889, -5.663], [-0.001, 7.12, -5.663], [-0.002, 10.68, -5.664], [3.775, 4.449, -5.664], [2.516, 3.558, -5.662], [-0.001, 3.558, -5.664], [1.258, 4.449, -5.664], [3.776, 0.891, -5.665], [2.518, 7.12, -5.663], [1.258, 8.012, -5.663], [3.776, 8.011, -5.663], [2.518, 10.68, -5.664], [3.779, 8.902, -4.407], [0.001, 9.792, -4.406], [1.256, 5.341, -4.407], [3.776, 1.781, -4.406], [1.259, 1.781, -4.406], [3.775, 5.341, -4.406], [-0.002, 6.231, -4.405], [2.517, 2.67, -4.404], [1.261, 8.904, -4.404], [2.515, 6.231, -4.405], [2.52, 9.792, -4.405], [-0.0, 2.67, -4.404], [0.0, 7.121, -3.147], [3.777, 4.451, -3.147], [0.0, 0.0, -3.147], [3.777, 8.011, -3.147], [0.0, 3.561, -3.147], [3.777, 0.89, -3.147], [2.518, 7.121, -3.147], [1.259, 4.451, -3.147], [2.518, 0.0, -3.147], [1.259, 8.011, -3.147], [2.518, 3.561, -3.147], [1.259, 0.89, -3.147], [1.259, 8.902, -1.888], [0.0, 6.231, -1.888], [1.259, 1.78, -1.888], [0.0, 9.792, -1.888], [1.259, 5.341, -1.888], [0.0, 2.67, -1.888], [3.777, 8.902, -1.888], [2.518, 6.231, -1.888], [3.777, 1.78, -1.888], [2.518, 9.792, -1.888], [3.777, 5.341, -1.888], [2.518, 2.67, -1.888], [2.518, 0.0, -0.629], [1.259, 8.011, -0.629], [2.518, 3.561, -0.629], [1.259, 0.89, -0.629], [2.518, 7.121, -0.629], [1.259, 4.451, -0.629], [0.0, 0.0, -0.629], [3.777, 8.011, -0.629], [0.0, 3.561, -0.629], [3.777, 0.89, -0.629], [0.0, 7.121, -0.629], [3.777, 4.451, -0.629], [3.777, 1.78, 0.629], [2.518, 9.792, 0.629], [3.777, 5.341, 0.629], [2.518, 2.67, 0.629], [3.777, 8.902, 0.629], [2.518, 6.231, 0.629], [1.259, 1.78, 0.629], [0.0, 9.792, 0.629], [1.259, 5.341, 0.629], [0.0, 2.67, 0.629], [1.259, 8.902, 0.629], [0.0, 6.231, 0.629], [0.0, 3.561, 1.888], [3.777, 0.89, 1.888], [0.0, 7.121, 1.888], [3.777, 4.451, 1.888], [0.0, 0.0, 1.888], [3.777, 8.011, 1.888], [2.518, 3.561, 1.888], [1.259, 0.89, 1.888], [2.518, 7.121, 1.888], [1.259, 4.451, 1.888], [2.518, 0.0, 1.888], [1.259, 8.011, 1.888], [1.259, 5.341, 3.147], [0.0, 2.67, 3.147], [1.259, 8.902, 3.147], [0.0, 6.231, 3.147], [1.259, 1.78, 3.147], [0.0, 9.792, 3.147], [3.777, 5.341, 3.147], [2.518, 2.67, 3.147], [3.777, 8.902, 3.147], [2.518, 6.231, 3.147], [3.777, 1.78, 3.147], [2.518, 9.792, 3.147], [0.001, 3.561, 4.406], [-0.001, 0.001, 4.408], [1.26, 4.451, 4.405], [5.037, 7.12, 4.406], [2.52, 7.122, 4.407], [3.778, 4.451, 4.406], [2.518, 3.562, 4.406], [1.26, 8.011, 4.406], [3.775, 0.89, 4.406], [3.779, 8.011, 4.407], [2.518, 0.0, 4.405], [1.259, 0.889, 4.406], [5.037, 6.232, 5.665], [1.259, 5.338, 5.664], [-0.0, 2.672, 5.666], [2.518, 6.231, 5.666], [5.035, 9.793, 5.668], [3.778, 5.34, 5.665], [3.777, 1.779, 5.664], [2.518, 2.673, 5.666], [1.259, 8.902, 5.665], [2.519, 9.793, 5.663], [3.777, 8.901, 5.665], [1.259, 1.78, 5.666], [5.033, 7.126, 6.927], [5.035, 3.566, 6.929], [1.258, 4.45, 6.928], [2.518, 7.125, 6.929], [-0.0, 0.006, 6.929], [3.776, 4.448, 6.929], [2.517, 3.566, 6.929], [3.776, 8.01, 6.926], [3.777, 0.89, 6.929], [1.258, 8.008, 6.928], [2.521, 0.004, 6.926], [1.26, 0.886, 6.929], [1.26, 8.927, 8.151], [5.037, 2.649, 8.156], [3.778, 5.363, 8.152], [5.036, 9.775, 8.16], [3.779, 8.922, 8.155], [1.261, 1.801, 8.156], [0.001, 6.213, 8.155], [2.517, 6.21, 8.159], [2.518, 2.654, 8.159], [2.52, 9.77, 8.152], [1.258, 5.357, 8.161], [3.776, 1.802, 8.157], [0.008, 3.232, 9.088], [3.782, 8.341, 9.083], [1.266, 8.339, 9.089], [2.512, 3.247, 9.08], [0.002, 10.364, 9.084], [1.26, 4.776, 9.089], [2.52, 6.799, 9.084], [5.034, 6.801, 9.083], [1.257, 1.217, 9.087], [3.768, 4.77, 9.086], [3.777, 1.222, 9.092], [2.519, 10.352, 9.088], [2.528, 0.826, 11.22], [0.84, 7.947, 11.229], [4.205, 4.383, 11.232], [4.995, 10.505, 12.067], [1.64, 3.382, 12.069], [3.312, 6.943, 12.067], [2.484, 9.424, 12.84], [0.804, 5.861, 12.846], [4.163, 2.3, 12.846], [4.942, 8.359, 13.779], [1.588, 1.237, 13.778], [3.264, 4.8, 13.782], [0.694, 3.767, 14.643], [2.372, 7.329, 14.641], [4.051, 0.205, 14.642], [4.89, 6.252, 15.534], [1.533, 9.812, 15.531], [3.213, 2.691, 15.533], [2.362, 5.179, 16.414], [4.04, 8.738, 16.414], [0.683, 1.617, 16.413], [4.838, 4.141, 17.278], [1.48, 7.701, 17.278], [3.159, 0.578, 17.277], [3.987, 6.627, 18.161], [0.63, 10.187, 18.158], [2.309, 3.067, 18.158], [1.47, 5.551, 19.05], [3.148, 9.11, 19.05], [4.827, 1.99, 19.048]]}}, {"contact_face": "(011)", "contact_strains_percent": [6.2, -5.2], "area_angstrom2": 53.8, "formula": "C192H24Pd32Ta12", "electron_barrier_eV": 4.83, "hole_barrier_eV": 0.46, "interface_energy_J_per_m2": 0.69, "k_mesh": [6, 4, 1], "largest_force_eV_per_angstrom": 0.196, "relaxation_settled": true, "thickest_mixed_layer_angstrom": 0.0, "contact_atoms": 44, "contact_atoms_over_3.6_angstrom_from_the_semiconductors": 36, "structure_from_the_learned_potential": {"lattice_angstrom": [[-5.035, 0.0, 0.0], [-2.518, -10.682, 0.0], [1.943, 2.923, 36.667]], "species": ["Ta", "Ta", "Ta", "Ta", "Pd", "Pd", "Pd", "Pd", "Pd", "Pd", "Pd", "Pd", "H", "H", "H", "H", "H", "H", "H", "H", "H", "H", "H", "H", "C", "C", "C", "C", "C", "C", "C", "C", "C", "C", "C", "C", "C", "C", "C", "C", "C", "C", "C", "C", "C", "C", "C", "C", "C", "C", "C", "C", "C", "C", "C", "C", "C", "C", "C", "C", "C", "C", "C", "C", "C", "C", "C", "C", "C", "C", "C", "C", "C", "C", "C", "C", "C", "C", "C", "C", "C", "C", "C", "C", "C", "C", "C", "C", "C", "C", "C", "C", "C", "C", "C", "C", "C", "C", "C", "C", "C", "C", "C", "C", "C", "C", "C", "C", "C", "C", "C", "C", "C", "C", "C", "C", "C", "C", "C", "C", "C", "C", "C", "C", "C", "C", "C", "C", "C", "C", "C", "C", "C", "C", "C", "C", "C", "C", "C", "C", "C", "C", "C", "C", "C", "C", "C", "C", "C", "C", "C", "C", "C", "C", "C", "C", "C", "C", "C", "C", "C", "C", "C", "C", "C", "C", "C", "C", "C", "C", "C", "C", "C", "C", "C", "C", "C", "C", "C", "C", "C", "C", "C", "C", "C", "C", "C", "C", "C", "C", "C", "C", "C", "C", "C", "C", "C", "C", "C", "C", "C", "C", "C", "C", "C", "C", "C", "C", "C", "C", "C", "C", "C", "C", "C", "C", "H", "H", "H", "H", "H", "H", "H", "H", "H", "H", "H", "H", "Pd", "Pd", "Pd", "Pd", "Pd", "Pd", "Pd", "Pd", "Ta", "Ta", "Ta", "Ta", "Pd", "Pd", "Pd", "Pd", "Pd", "Pd", "Pd", "Pd", "Ta", "Ta", "Ta", "Ta", "Pd", "Pd", "Pd", "Pd", "Pd", "Pd", "Pd", "Pd"], "cartesian_positions_angstrom": [[-4.795, -9.001, -14.822], [-1.648, -0.985, -14.82], [-5.418, -6.33, -14.819], [-1.015, -3.657, -14.817], [-3.378, -2.932, -13.639], [-2.122, -8.275, -13.639], [-4.007, -0.26, -13.635], [-2.743, -5.604, -13.635], [-5.225, -4.806, -12.622], [-0.83, -2.14, -12.62], [-4.608, -7.48, -12.619], [-3.972, -10.147, -12.608], [-6.297, -9.471, -10.339], [-2.517, -0.314, -10.33], [-1.269, -2.353, -10.332], [-2.514, -7.445, -10.334], [-5.043, -7.432, -10.333], [-2.516, -3.884, -10.339], [-3.778, -2.35, -10.333], [-3.778, -9.479, -10.331], [-5.026, -3.869, -10.323], [-3.773, -5.909, -10.333], [-5.027, -0.314, -10.333], [-6.298, -5.913, -10.33], [-6.296, -8.887, -9.413], [-2.518, -8.029, -9.408], [-2.521, -0.907, -9.407], [-2.518, -4.466, -9.412], [-3.778, -1.762, -9.41], [-5.035, -0.908, -9.413], [-5.033, -4.469, -9.401], [-1.26, -1.756, -9.403], [-3.776, -5.321, -9.409], [-5.036, -8.033, -9.405], [-3.776, -8.881, -9.405], [-6.294, -5.319, -9.408], [-5.036, -7.116, -8.18], [-3.775, -2.673, -8.182], [-7.553, -10.682, -8.181], [-2.519, -3.558, -8.18], [-3.775, -9.796, -8.179], [-3.776, -6.235, -8.182], [-1.26, -2.673, -8.178], [-6.297, -9.796, -8.181], [-6.293, -6.231, -8.18], [-2.518, 0.006, -8.18], [-2.514, -7.115, -8.181], [-5.034, -3.554, -8.178], [-3.774, -1.778, -6.923], [-5.037, -8.01, -6.92], [-2.516, -4.45, -6.918], [-3.778, -8.9, -6.921], [-6.293, -5.34, -6.92], [-1.261, -1.779, -6.918], [-6.293, -8.902, -6.922], [-5.036, -0.892, -6.92], [-2.517, -8.011, -6.923], [-2.517, -0.886, -6.92], [-3.776, -5.342, -6.922], [-5.035, -4.449, -6.921], [-3.776, -2.67, -5.664], [-2.515, -3.557, -5.662], [-5.034, -7.118, -5.664], [-3.776, -9.79, -5.665], [-5.034, -10.68, -5.658], [-6.294, -9.79, -5.661], [-6.296, -6.231, -5.662], [-1.255, -2.669, -5.66], [-5.036, 0.003, -5.665], [-5.033, -3.562, -5.66], [-2.518, -7.123, -5.662], [-3.774, -6.229, -5.66], [-3.776, -8.9, -4.407], [-6.291, -8.9, -4.402], [-3.776, -1.779, -4.405], [-2.516, -0.892, -4.402], [-2.517, -4.448, -4.406], [-1.259, -5.341, -4.402], [-3.774, -5.34, -4.402], [-1.255, -1.778, -4.401], [-5.034, -0.886, -4.408], [-5.034, -8.008, -4.405], [-5.035, -4.452, -4.402], [-2.515, -8.012, -4.403], [0.0, 0.0, -3.147], [-1.259, -2.67, -3.147], [-2.518, -7.121, -3.147], [-3.777, -9.792, -3.147], [-2.518, 0.0, -3.147], [-3.777, -2.67, -3.147], [-5.036, -7.121, -3.147], [-6.294, -9.792, -3.147], [-5.036, -3.561, -3.147], [-6.294, -6.231, -3.147], [-2.518, -3.561, -3.147], [-3.777, -6.231, -3.147], [-6.294, -8.902, -1.888], [-5.036, -0.89, -1.888], [-1.259, -5.341, -1.888], [-2.518, -8.011, -1.888], [-3.777, -8.902, -1.888], [-2.518, -0.89, -1.888], [-3.777, -5.341, -1.888], [-5.036, -8.011, -1.888], [-3.777, -1.78, -1.888], [-5.036, -4.451, -1.888], [-1.259, -1.78, -1.888], [-2.518, -4.451, -1.888], [-5.036, -7.121, -0.629], [-6.294, -9.792, -0.629], [-5.036, -3.561, -0.629], [-6.294, -6.231, -0.629], [-2.518, -7.121, -0.629], [-3.777, -9.792, -0.629], [-2.518, -3.561, -0.629], [-3.777, -6.231, -0.629], [-2.518, 0.0, -0.629], [-3.777, -2.67, -0.629], [0.0, 0.0, -0.629], [-1.259, -2.67, -0.629], [-3.777, -5.341, 0.629], [-5.036, -8.011, 0.629], [-3.777, -1.78, 0.629], [-5.036, -4.451, 0.629], [-6.294, -5.341, 0.629], [-2.518, -8.011, 0.629], [-1.259, -1.78, 0.629], [-2.518, -4.451, 0.629], [-3.777, -8.902, 0.629], [-2.518, -0.89, 0.629], [-6.294, -8.902, 0.629], [-5.036, -0.89, 0.629], [-2.518, -3.561, 1.888], [-3.777, -6.231, 1.888], [-2.518, 0.0, 1.888], [-3.777, -2.67, 1.888], [-5.036, -3.561, 1.888], [-6.294, -6.231, 1.888], [0.0, 0.0, 1.888], [-1.259, -2.67, 1.888], [-2.518, -7.121, 1.888], [-3.777, -9.792, 1.888], [-5.036, -7.121, 1.888], [-6.294, -9.792, 1.888], [-1.259, -1.78, 3.147], [-2.518, -4.451, 3.147], [-3.777, -8.902, 3.147], [-2.518, -0.89, 3.147], [-3.777, -1.78, 3.147], [-5.036, -4.451, 3.147], [-6.294, -8.902, 3.147], [-5.036, -0.89, 3.147], [-1.259, -5.341, 3.147], [-2.518, -8.011, 3.147], [-3.777, -5.341, 3.147], [-5.036, -8.011, 3.147], [-1.257, -2.671, 4.403], [-3.778, -6.231, 4.404], [-2.519, -7.122, 4.405], [-3.776, -9.793, 4.403], [-3.773, -2.668, 4.406], [-2.516, -3.562, 4.402], [-6.293, -9.793, 4.403], [-2.517, -10.683, 4.404], [-5.032, -3.56, 4.402], [-5.034, -10.683, 4.405], [-5.036, -7.123, 4.405], [-6.295, -6.233, 4.404], [-2.516, -4.449, 5.66], [-5.033, -4.451, 5.659], [-5.032, -8.011, 5.663], [-2.516, -8.009, 5.666], [-6.292, -8.901, 5.658], [-1.259, -1.781, 5.662], [-3.774, -5.34, 5.662], [-3.774, -8.902, 5.66], [-3.777, -1.78, 5.666], [-2.518, -0.89, 5.665], [-5.036, -0.89, 5.663], [-6.293, -5.339, 5.661], [-5.033, -3.563, 6.918], [-2.515, -3.562, 6.92], [-5.034, -7.123, 6.922], [-1.256, -2.671, 6.92], [-7.552, -10.682, 6.923], [-3.775, -9.792, 6.918], [-2.516, -7.119, 6.925], [-3.776, -6.232, 6.92], [-3.775, -2.672, 6.924], [-2.517, 0.002, 6.923], [-6.291, -6.229, 6.92], [-6.294, -9.788, 6.92], [-3.776, -1.774, 8.18], [-5.032, -4.454, 8.179], [-3.775, -8.902, 8.18], [-5.034, -8.018, 8.18], [-3.773, -5.336, 8.178], [-1.259, -1.778, 8.18], [-6.294, -5.334, 8.18], [-2.517, -4.449, 8.184], [-5.036, -0.894, 8.182], [-2.518, -8.016, 8.183], [-2.517, -0.893, 8.181], [-6.295, -8.9, 8.183], [-3.777, -9.814, 9.406], [-3.773, -6.247, 9.406], [-6.295, -6.244, 9.409], [-1.257, -2.692, 9.406], [-5.032, -3.539, 9.405], [-3.775, -2.686, 9.408], [-7.553, -10.662, 9.409], [-5.038, -10.661, 9.409], [-5.035, -7.095, 9.4], [-6.296, -9.806, 9.414], [-2.515, -7.1, 9.41], [-2.517, -3.542, 9.418], [-6.304, -5.652, 10.331], [-3.774, -5.659, 10.33], [-3.766, -9.215, 10.334], [-2.524, -0.572, 10.329], [-5.036, -7.699, 10.319], [-6.298, -9.22, 10.339], [-1.26, -2.096, 10.332], [-3.775, -2.1, 10.333], [-5.032, -0.57, 10.334], [-5.02, -4.136, 10.335], [-2.516, -7.686, 10.334], [-2.513, -4.131, 10.341], [-1.053, -1.404, 12.62], [-5.451, -4.072, 12.628], [-4.196, -9.413, 12.63], [-4.835, -6.746, 12.632], [-2.284, -5.946, 13.638], [-3.539, -0.608, 13.638], [-2.903, -3.274, 13.643], [-6.686, -8.618, 13.641], [-4.001, -7.891, 14.826], [-4.634, -5.218, 14.829], [-3.369, -10.563, 14.831], [-5.256, -2.547, 14.832], [-2.009, -4.446, 16.007], [-6.414, -7.117, 16.005], [-5.784, -9.788, 16.005], [-2.636, -1.775, 16.008], [-4.482, -3.732, 17.16], [-3.852, -6.404, 17.156], [-3.222, -9.074, 17.158], [-5.109, -1.062, 17.162], [-6.26, -5.649, 18.336], [-5.631, -8.319, 18.335], [-2.484, -0.306, 18.338], [-1.854, -2.977, 18.338], [-3.633, -4.89, 19.518], [-3.005, -7.561, 19.516], [-7.41, -10.23, 19.52], [-4.262, -2.219, 19.522], [-1.069, -4.175, 20.667], [-5.477, -6.846, 20.666], [-4.848, -9.515, 20.668], [-1.699, -1.504, 20.668]]}, "structure_relaxed_in_r2scan": {"lattice_angstrom": [[-5.035, 0.0, 0.0], [-2.518, -10.682, 0.0], [1.966, 2.922, 36.638]], "species": ["Ta", "Ta", "Ta", "Ta", "Pd", "Pd", "Pd", "Pd", "Pd", "Pd", "Pd", "Pd", "H", "H", "H", "H", "H", "H", "H", "H", "H", "H", "H", "H", "C", "C", "C", "C", "C", "C", "C", "C", "C", "C", "C", "C", "C", "C", "C", "C", "C", "C", "C", "C", "C", "C", "C", "C", "C", "C", "C", "C", "C", "C", "C", "C", "C", "C", "C", "C", "C", "C", "C", "C", "C", "C", "C", "C", "C", "C", "C", "C", "C", "C", "C", "C", "C", "C", "C", "C", "C", "C", "C", "C", "C", "C", "C", "C", "C", "C", "C", "C", "C", "C", "C", "C", "C", "C", "C", "C", "C", "C", "C", "C", "C", "C", "C", "C", "C", "C", "C", "C", "C", "C", "C", "C", "C", "C", "C", "C", "C", "C", "C", "C", "C", "C", "C", "C", "C", "C", "C", "C", "C", "C", "C", "C", "C", "C", "C", "C", "C", "C", "C", "C", "C", "C", "C", "C", "C", "C", "C", "C", "C", "C", "C", "C", "C", "C", "C", "C", "C", "C", "C", "C", "C", "C", "C", "C", "C", "C", "C", "C", "C", "C", "C", "C", "C", "C", "C", "C", "C", "C", "C", "C", "C", "C", "C", "C", "C", "C", "C", "C", "C", "C", "C", "C", "C", "C", "C", "C", "C", "C", "C", "C", "C", "C", "C", "C", "C", "C", "C", "C", "C", "C", "C", "C", "H", "H", "H", "H", "H", "H", "H", "H", "H", "H", "H", "H", "Pd", "Pd", "Pd", "Pd", "Pd", "Pd", "Pd", "Pd", "Ta", "Ta", "Ta", "Ta", "Pd", "Pd", "Pd", "Pd", "Pd", "Pd", "Pd", "Pd", "Ta", "Ta", "Ta", "Ta", "Pd", "Pd", "Pd", "Pd", "Pd", "Pd", "Pd", "Pd"], "cartesian_positions_angstrom": [[-4.82, -8.996, -14.813], [-1.672, -0.983, -14.814], [-5.446, -6.325, -14.815], [-1.042, -3.653, -14.815], [-3.362, -2.926, -13.646], [-2.106, -8.268, -13.644], [-3.993, -0.256, -13.643], [-2.732, -5.597, -13.647], [-5.218, -4.808, -12.635], [-0.817, -2.142, -12.631], [-4.595, -7.477, -12.629], [-3.962, -10.15, -12.624], [-6.29, -9.47, -10.342], [-2.51, -0.325, -10.347], [-1.268, -2.348, -10.339], [-2.508, -7.446, -10.341], [-5.038, -7.443, -10.336], [-2.517, -3.884, -10.341], [-3.772, -2.342, -10.342], [-3.78, -9.476, -10.336], [-5.025, -3.872, -10.335], [-3.767, -5.907, -10.341], [-5.027, -0.324, -10.344], [-6.3, -5.907, -10.343], [-6.29, -8.887, -9.417], [-2.513, -8.032, -9.417], [-2.515, -0.905, -9.415], [-2.515, -4.469, -9.417], [-3.773, -1.758, -9.416], [-5.032, -0.906, -9.416], [-5.034, -4.472, -9.412], [-1.257, -1.752, -9.409], [-3.773, -5.322, -9.414], [-5.032, -8.039, -9.408], [-3.774, -8.882, -9.408], [-6.295, -5.322, -9.417], [-5.035, -7.12, -8.186], [-3.776, -2.671, -8.188], [-7.552, -10.68, -8.183], [-2.519, -3.557, -8.189], [-3.775, -9.796, -8.183], [-3.775, -6.235, -8.184], [-1.26, -2.672, -8.185], [-6.294, -9.795, -8.184], [-6.294, -6.234, -8.19], [-2.516, 0.005, -8.186], [-2.516, -7.121, -8.186], [-5.035, -3.556, -8.187], [-3.775, -1.78, -6.927], [-5.036, -8.012, -6.924], [-2.517, -4.451, -6.928], [-3.777, -8.901, -6.924], [-6.292, -5.343, -6.927], [-1.258, -1.778, -6.924], [-6.295, -8.903, -6.922], [-5.034, -0.89, -6.925], [-2.518, -8.012, -6.925], [-2.517, -0.888, -6.927], [-3.775, -5.343, -6.924], [-5.032, -4.452, -6.927], [-3.776, -2.67, -5.669], [-2.516, -3.561, -5.666], [-5.035, -7.123, -5.663], [-3.776, -9.793, -5.665], [-5.036, -10.683, -5.666], [-6.293, -9.792, -5.663], [-6.295, -6.232, -5.666], [-1.258, -2.671, -5.668], [-5.033, -0.001, -5.667], [-5.036, -3.562, -5.668], [-2.518, -7.123, -5.666], [-3.776, -6.23, -5.665], [-3.776, -8.904, -4.404], [-6.295, -8.903, -4.405], [-3.778, -1.784, -4.406], [-2.518, -0.89, -4.406], [-2.519, -4.449, -4.405], [-1.26, -5.341, -4.406], [-3.776, -5.342, -4.404], [-1.259, -1.784, -4.407], [-5.036, -0.888, -4.405], [-5.036, -8.012, -4.403], [-5.035, -4.448, -4.406], [-2.518, -8.01, -4.405], [0.0, 0.0, -3.147], [-1.259, -2.67, -3.147], [-2.518, -7.121, -3.147], [-3.777, -9.792, -3.147], [-2.518, 0.0, -3.147], [-3.777, -2.67, -3.147], [-5.036, -7.121, -3.147], [-6.294, -9.792, -3.147], [-5.036, -3.561, -3.147], [-6.294, -6.231, -3.147], [-2.518, -3.561, -3.147], [-3.777, -6.231, -3.147], [-6.294, -8.902, -1.888], [-5.036, -0.89, -1.888], [-1.259, -5.341, -1.888], [-2.518, -8.011, -1.888], [-3.777, -8.902, -1.888], [-2.518, -0.89, -1.888], [-3.777, -5.341, -1.888], [-5.036, -8.011, -1.888], [-3.777, -1.78, -1.888], [-5.036, -4.451, -1.888], [-1.259, -1.78, -1.888], [-2.518, -4.451, -1.888], [-5.036, -7.121, -0.629], [-6.294, -9.792, -0.629], [-5.036, -3.561, -0.629], [-6.294, -6.231, -0.629], [-2.518, -7.121, -0.629], [-3.777, -9.792, -0.629], [-2.518, -3.561, -0.629], [-3.777, -6.231, -0.629], [-2.518, 0.0, -0.629], [-3.777, -2.67, -0.629], [0.0, 0.0, -0.629], [-1.259, -2.67, -0.629], [-3.777, -5.341, 0.629], [-5.036, -8.011, 0.629], [-3.777, -1.78, 0.629], [-5.036, -4.451, 0.629], [-6.294, -5.341, 0.629], [-2.518, -8.011, 0.629], [-1.259, -1.78, 0.629], [-2.518, -4.451, 0.629], [-3.777, -8.902, 0.629], [-2.518, -0.89, 0.629], [-6.294, -8.902, 0.629], [-5.036, -0.89, 0.629], [-2.518, -3.561, 1.888], [-3.777, -6.231, 1.888], [-2.518, 0.0, 1.888], [-3.777, -2.67, 1.888], [-5.036, -3.561, 1.888], [-6.294, -6.231, 1.888], [0.0, 0.0, 1.888], [-1.259, -2.67, 1.888], [-2.518, -7.121, 1.888], [-3.777, -9.792, 1.888], [-5.036, -7.121, 1.888], [-6.294, -9.792, 1.888], [-1.259, -1.78, 3.147], [-2.518, -4.451, 3.147], [-3.777, -8.902, 3.147], [-2.518, -0.89, 3.147], [-3.777, -1.78, 3.147], [-5.036, -4.451, 3.147], [-6.294, -8.902, 3.147], [-5.036, -0.89, 3.147], [-1.259, -5.341, 3.147], [-2.518, -8.011, 3.147], [-3.777, -5.341, 3.147], [-5.036, -8.011, 3.147], [-1.26, -2.669, 4.404], [-3.774, -6.23, 4.404], [-2.515, -7.122, 4.405], [-3.776, -9.79, 4.404], [-3.775, -2.669, 4.406], [-2.517, -3.563, 4.406], [-6.294, -9.789, 4.404], [-2.517, -10.683, 4.405], [-5.035, -3.561, 4.406], [-5.035, -10.683, 4.405], [-5.034, -7.122, 4.404], [-6.292, -6.228, 4.404], [-2.518, -4.452, 5.666], [-5.035, -4.451, 5.667], [-5.036, -8.009, 5.666], [-2.516, -8.01, 5.666], [-6.294, -8.903, 5.664], [-1.257, -1.782, 5.665], [-3.776, -5.343, 5.665], [-3.775, -8.901, 5.665], [-3.774, -1.781, 5.666], [-2.516, -0.891, 5.664], [-5.033, -0.893, 5.663], [-6.295, -5.343, 5.665], [-5.037, -3.56, 6.926], [-2.518, -3.561, 6.924], [-5.031, -7.12, 6.925], [-1.259, -2.67, 6.924], [-7.552, -10.688, 6.924], [-3.773, -9.793, 6.924], [-2.512, -7.121, 6.924], [-3.771, -6.231, 6.924], [-3.778, -2.67, 6.924], [-2.516, -0.002, 6.923], [-6.289, -6.229, 6.925], [-6.294, -9.793, 6.923], [-3.772, -1.779, 8.185], [-5.033, -4.456, 8.184], [-3.774, -8.897, 8.184], [-5.036, -8.016, 8.181], [-3.773, -5.338, 8.183], [-1.253, -1.779, 8.184], [-6.293, -5.336, 8.182], [-2.515, -4.453, 8.185], [-5.03, -0.896, 8.184], [-2.514, -8.014, 8.183], [-2.512, -0.895, 8.183], [-6.294, -8.9, 8.183], [-3.771, -9.816, 9.408], [-3.772, -6.249, 9.415], [-6.292, -6.248, 9.411], [-1.254, -2.694, 9.41], [-5.031, -3.538, 9.408], [-3.772, -2.688, 9.416], [-7.548, -10.666, 9.413], [-5.03, -10.666, 9.414], [-5.033, -7.1, 9.408], [-6.29, -9.813, 9.412], [-2.514, -7.104, 9.415], [-2.514, -3.544, 9.415], [-6.302, -5.665, 10.339], [-3.773, -5.661, 10.34], [-3.761, -9.223, 10.338], [-2.513, -0.571, 10.339], [-5.036, -7.69, 10.336], [-6.294, -9.229, 10.337], [-1.249, -2.103, 10.338], [-3.775, -2.099, 10.339], [-5.027, -0.565, 10.342], [-5.022, -4.13, 10.338], [-2.515, -7.688, 10.34], [-2.511, -4.128, 10.341], [-1.06, -1.401, 12.626], [-5.462, -4.074, 12.631], [-4.205, -9.409, 12.632], [-4.84, -6.743, 12.636], [-2.291, -5.953, 13.647], [-3.548, -0.613, 13.644], [-2.917, -3.282, 13.645], [-6.696, -8.624, 13.646], [-3.98, -7.897, 14.817], [-4.611, -5.226, 14.817], [-3.351, -10.567, 14.815], [-5.238, -2.555, 14.815], [-1.992, -4.446, 15.988], [-6.398, -7.117, 15.988], [-5.768, -9.787, 15.987], [-2.62, -1.776, 15.986], [-4.468, -3.735, 17.144], [-3.838, -6.406, 17.145], [-3.209, -9.077, 17.144], [-5.097, -1.065, 17.144], [-6.251, -5.649, 18.32], [-5.621, -8.32, 18.32], [-2.475, -0.308, 18.321], [-1.845, -2.979, 18.32], [-3.628, -4.893, 19.497], [-2.998, -7.563, 19.498], [-7.405, -10.233, 19.497], [-4.257, -2.222, 19.497], [-1.068, -4.182, 20.653], [-5.475, -6.853, 20.655], [-4.845, -9.522, 20.654], [-1.697, -1.511, 20.653]]}}, {"contact_face": "(103)", "contact_strains_percent": [0.1, -3.3], "area_angstrom2": 44.8, "formula": "C150H20Pd27Ta10", "electron_barrier_eV": 4.84, "hole_barrier_eV": 0.46, "interface_energy_J_per_m2": 1.11, "k_mesh": [4, 4, 1], "largest_force_eV_per_angstrom": 0.167, "relaxation_settled": true, "thickest_mixed_layer_angstrom": 0.0, "contact_atoms": 37, "contact_atoms_over_3.6_angstrom_from_the_semiconductors": 30, "structure_from_the_learned_potential": {"lattice_angstrom": [[-5.035, 3.561, 0.0], [-2.518, -7.121, 0.0], [-2.052, -2.961, 35.826]], "species": ["Pd", "Pd", "Pd", "Pd", "Ta", "Ta", "Pd", "Pd", "Pd", "H", "H", "H", "H", "H", "H", "H", "H", "H", "H", "C", "C", "C", "C", "C", "C", "C", "C", "C", "C", "C", "C", "C", "C", "C", "C", "C", "C", "C", "C", "C", "C", "C", "C", "C", "C", "C", "C", "C", "C", "C", "C", "C", "C", "C", "C", "C", "C", "C", "C", "C", "C", "C", "C", "C", "C", "C", "C", "C", "C", "C", "C", "C", "C", "C", "C", "C", "C", "C", "C", "C", "C", "C", "C", "C", "C", "C", "C", "C", "C", "C", "C", "C", "C", "C", "C", "C", "C", "C", "C", "C", "C", "C", "C", "C", "C", "C", "C", "C", "C", "C", "C", "C", "C", "C", "C", "C", "C", "C", "C", "C", "C", "C", "C", "C", "C", "C", "C", "C", "C", "C", "C", "C", "C", "C", "C", "C", "C", "C", "C", "C", "C", "C", "C", "C", "C", "C", "C", "C", "C", "C", "C", "C", "C", "C", "C", "C", "C", "C", "C", "C", "C", "C", "C", "C", "C", "C", "C", "C", "C", "H", "H", "H", "H", "H", "H", "H", "H", "H", "H", "Pd", "Pd", "Pd", "Pd", "Ta", "Ta", "Pd", "Pd", "Pd", "Pd", "Pd", "Pd", "Ta", "Ta", "Pd", "Pd", "Pd", "Pd", "Ta", "Ta", "Pd", "Pd", "Pd", "Pd", "Ta", "Ta", "Pd", "Pd"], "cartesian_positions_angstrom": [[-1.83, -5.978, -14.388], [-0.691, -2.647, -14.367], [-3.288, -3.715, -14.366], [-1.945, -0.109, -14.348], [-4.321, -1.35, -14.292], [-3.166, 2.221, -14.211], [0.001, -0.734, -12.573], [-5.09, -2.954, -12.414], [-3.856, 0.32, -12.416], [-6.298, -2.358, -10.337], [-5.025, 3.246, -10.335], [-5.034, -3.879, -10.336], [-2.51, -0.322, -10.347], [-3.771, -2.353, -10.344], [-3.784, -5.911, -10.337], [-5.042, -0.311, -10.331], [-2.53, -3.878, -10.341], [-1.255, -2.355, -10.332], [-3.784, 1.212, -10.331], [-3.775, -5.324, -9.413], [-3.779, -1.763, -9.414], [-2.521, -0.91, -9.415], [-2.518, -4.466, -9.419], [-1.258, -1.76, -9.415], [-5.032, -4.473, -9.404], [-6.295, -1.764, -9.41], [-5.036, 2.65, -9.402], [-5.037, -0.912, -9.408], [-3.776, 1.806, -9.4], [-2.518, 0.004, -8.184], [-1.259, 0.885, -8.184], [-2.516, -3.557, -8.188], [-2.519, -7.115, -8.183], [-5.034, -3.556, -8.181], [-3.775, -2.676, -8.187], [-3.775, 0.887, -8.181], [-6.296, -2.677, -8.181], [-1.256, -2.676, -8.188], [-5.03, 0.003, -8.185], [-3.776, -5.343, -6.927], [-2.52, -4.449, -6.93], [-2.517, -0.89, -6.926], [-5.034, -4.454, -6.923], [-3.774, -1.782, -6.928], [-5.036, -0.892, -6.926], [-5.038, 2.672, -6.926], [-6.296, -1.781, -6.924], [-3.778, 1.781, -6.924], [-1.258, -1.782, -6.927], [-1.26, -2.671, -5.667], [-3.777, 0.89, -5.665], [-1.258, 0.887, -5.67], [-2.517, -3.562, -5.667], [-5.036, -0.001, -5.666], [-2.517, 0.001, -5.667], [-6.295, -2.674, -5.666], [-2.518, -7.123, -5.664], [-3.776, -2.671, -5.667], [-5.034, -3.561, -5.666], [-5.035, -0.891, -4.405], [-5.034, -4.452, -4.405], [-2.519, -0.889, -4.406], [-6.293, -1.785, -4.406], [-3.773, -5.344, -4.407], [-1.26, -1.781, -4.406], [-5.035, 2.67, -4.405], [-2.514, -4.45, -4.406], [-3.776, 1.779, -4.405], [-3.776, -1.784, -4.406], [-2.518, 0.0, -3.147], [-3.777, -2.67, -3.147], [-5.036, -3.561, -3.147], [-3.777, 0.89, -3.147], [0.0, 0.0, -3.147], [-1.259, -2.67, -3.147], [-2.518, -3.561, -3.147], [-1.259, 0.89, -3.147], [-5.036, 0.0, -3.147], [-6.294, -2.67, -3.147], [-3.777, -5.341, -1.888], [-2.518, -0.89, -1.888], [-3.777, -1.78, -1.888], [-5.036, -4.451, -1.888], [-6.294, -1.78, -1.888], [-5.036, 2.67, -1.888], [-1.259, -1.78, -1.888], [-2.518, -4.451, -1.888], [-3.777, 1.78, -1.888], [-5.036, -0.89, -1.888], [-2.518, -3.561, -0.629], [-1.259, 0.89, -0.629], [-2.518, 0.0, -0.629], [-3.777, -2.67, -0.629], [-5.036, 0.0, -0.629], [-6.294, -2.67, -0.629], [0.0, 0.0, -0.629], [-1.259, -2.67, -0.629], [-5.036, -3.561, -0.629], [-3.777, 0.89, -0.629], [-1.259, -1.78, 0.629], [-2.518, -4.451, 0.629], [-3.777, -5.341, 0.629], [-2.518, -0.89, 0.629], [-3.777, 1.78, 0.629], [-5.036, -0.89, 0.629], [-6.294, -1.78, 0.629], [-5.036, 2.67, 0.629], [-3.777, -1.78, 0.629], [-5.036, -4.451, 0.629], [0.0, 0.0, 1.888], [-1.259, -2.67, 1.888], [-2.518, -3.561, 1.888], [-1.259, 0.89, 1.888], [-5.036, -3.561, 1.888], [-3.777, 0.89, 1.888], [-5.036, 0.0, 1.888], [-6.294, -2.67, 1.888], [-2.518, 0.0, 1.888], [-3.777, -2.67, 1.888], [-6.294, -1.78, 3.147], [-5.036, 2.67, 3.147], [-1.259, -1.78, 3.147], [-2.518, -4.451, 3.147], [-3.777, -1.78, 3.147], [-5.036, -4.451, 3.147], [-3.777, 1.78, 3.147], [-5.036, -0.89, 3.147], [-3.777, -5.341, 3.147], [-2.518, -0.89, 3.147], [-6.296, -2.671, 4.402], [-2.516, 0.004, 4.401], [-5.035, 0.004, 4.398], [-2.518, -7.12, 4.403], [-1.257, 0.89, 4.402], [-2.52, -3.558, 4.402], [-3.777, 0.888, 4.401], [-3.779, -2.672, 4.402], [-1.26, -2.673, 4.4], [-5.037, -3.56, 4.403], [-6.299, -1.778, 5.66], [-5.042, -0.888, 5.658], [-2.522, -4.451, 5.659], [-3.78, -5.336, 5.656], [-2.526, -0.89, 5.659], [-5.044, 2.666, 5.658], [-3.785, -1.778, 5.658], [-3.782, 1.78, 5.656], [-1.268, -1.781, 5.657], [-5.042, -4.452, 5.661], [-2.525, -3.554, 6.919], [-7.561, -3.555, 6.915], [-5.042, 0.005, 6.92], [-3.782, -2.67, 6.918], [-2.528, 0.008, 6.92], [-1.265, -2.671, 6.92], [-1.268, 0.889, 6.914], [-3.787, 0.894, 6.922], [-6.3, -2.675, 6.92], [-5.038, -3.555, 6.92], [-2.526, -4.476, 8.135], [-1.267, -1.755, 8.146], [-5.046, -0.908, 8.146], [-3.784, -5.319, 8.141], [-3.79, -1.754, 8.143], [-5.043, 2.65, 8.14], [-2.529, -0.914, 8.142], [-6.302, -1.754, 8.14], [-3.784, 1.803, 8.151], [-5.042, -4.469, 8.148], [-5.038, -3.873, 9.066], [-3.796, -2.346, 9.066], [-2.522, -3.869, 9.06], [-5.047, -0.315, 9.068], [-3.778, -5.909, 9.068], [-2.529, -0.321, 9.067], [-1.257, -2.341, 9.074], [-5.039, 3.246, 9.065], [-3.783, 1.208, 9.075], [-6.314, -2.336, 9.08], [-1.148, -0.033, 11.305], [-2.324, -3.558, 11.309], [-6.143, -2.471, 11.451], [-4.814, 1.145, 11.468], [-3.004, -5.388, 13.116], [-1.718, -1.826, 13.147], [-2.881, 0.518, 13.324], [-4.132, -3.041, 13.285], [-6.751, -4.195, 13.383], [-5.496, -0.652, 13.35], [-2.241, -3.656, 15.322], [-0.986, -0.083, 15.341], [-4.759, 1.096, 15.342], [-6.021, -2.455, 15.33], [-3.512, -1.279, 15.348], [-4.757, -4.808, 15.351], [-5.342, -0.714, 17.386], [-6.583, -4.248, 17.382], [-2.835, 0.491, 17.366], [-4.056, -3.077, 17.418], [-1.565, -1.89, 17.39], [-2.822, -5.435, 17.402], [-3.395, -1.314, 19.431], [-4.647, -4.88, 19.447], [-0.903, -0.126, 19.392], [-2.138, -3.683, 19.497], [-4.67, 1.074, 19.424], [-5.923, -2.49, 19.456]]}, "structure_relaxed_in_r2scan": {"lattice_angstrom": [[-5.035, 3.561, 0.0], [-2.518, -7.121, 0.0], [-2.086, -2.949, 35.791]], "species": ["Pd", "Pd", "Pd", "Pd", "Ta", "Ta", "Pd", "Pd", "Pd", "H", "H", "H", "H", "H", "H", "H", "H", "H", "H", "C", "C", "C", "C", "C", "C", "C", "C", "C", "C", "C", "C", "C", "C", "C", "C", "C", "C", "C", "C", "C", "C", "C", "C", "C", "C", "C", "C", "C", "C", "C", "C", "C", "C", "C", "C", "C", "C", "C", "C", "C", "C", "C", "C", "C", "C", "C", "C", "C", "C", "C", "C", "C", "C", "C", "C", "C", "C", "C", "C", "C", "C", "C", "C", "C", "C", "C", "C", "C", "C", "C", "C", "C", "C", "C", "C", "C", "C", "C", "C", "C", "C", "C", "C", "C", "C", "C", "C", "C", "C", "C", "C", "C", "C", "C", "C", "C", "C", "C", "C", "C", "C", "C", "C", "C", "C", "C", "C", "C", "C", "C", "C", "C", "C", "C", "C", "C", "C", "C", "C", "C", "C", "C", "C", "C", "C", "C", "C", "C", "C", "C", "C", "C", "C", "C", "C", "C", "C", "C", "C", "C", "C", "C", "C", "C", "C", "C", "C", "C", "C", "H", "H", "H", "H", "H", "H", "H", "H", "H", "H", "Pd", "Pd", "Pd", "Pd", "Ta", "Ta", "Pd", "Pd", "Pd", "Pd", "Pd", "Pd", "Ta", "Ta", "Pd", "Pd", "Pd", "Pd", "Ta", "Ta", "Pd", "Pd", "Pd", "Pd", "Ta", "Ta", "Pd", "Pd"], "cartesian_positions_angstrom": [[-1.836, -5.981, -14.412], [-0.702, -2.627, -14.382], [-3.275, -3.716, -14.31], [-1.933, -0.121, -14.316], [-4.331, -1.344, -14.339], [-3.15, 2.237, -14.243], [0.033, -0.72, -12.566], [-5.092, -2.876, -12.415], [-3.906, 0.287, -12.43], [-6.296, -2.344, -10.343], [-5.025, 3.24, -10.334], [-5.038, -3.889, -10.343], [-2.51, -0.322, -10.344], [-3.774, -2.346, -10.34], [-3.782, -5.913, -10.337], [-5.039, -0.325, -10.341], [-2.516, -3.879, -10.336], [-1.254, -2.35, -10.338], [-3.772, 1.215, -10.333], [-3.773, -5.325, -9.416], [-3.772, -1.76, -9.41], [-2.514, -0.907, -9.414], [-2.517, -4.466, -9.416], [-1.259, -1.764, -9.415], [-5.031, -4.473, -9.408], [-6.296, -1.759, -9.411], [-5.033, 2.647, -9.403], [-5.034, -0.912, -9.409], [-3.772, 1.802, -9.402], [-2.516, 0.003, -8.183], [-1.258, 0.888, -8.182], [-2.518, -3.556, -8.183], [-2.518, -7.118, -8.179], [-5.036, -3.557, -8.181], [-3.776, -2.673, -8.182], [-3.775, 0.885, -8.18], [-6.294, -2.672, -8.182], [-1.259, -2.673, -8.18], [-5.036, 0.004, -8.183], [-3.775, -5.34, -6.92], [-2.515, -4.448, -6.919], [-2.516, -0.889, -6.92], [-5.035, -4.452, -6.919], [-3.776, -1.779, -6.92], [-5.034, -0.887, -6.92], [-5.034, 2.669, -6.916], [-6.292, -1.778, -6.92], [-3.775, 1.778, -6.917], [-1.259, -1.781, -6.918], [-1.259, -2.67, -5.661], [-3.777, 0.891, -5.659], [-1.257, 0.891, -5.661], [-2.517, -3.558, -5.662], [-5.036, 0.002, -5.663], [-2.518, 0.001, -5.662], [-6.292, -2.669, -5.664], [-2.515, -7.12, -5.661], [-3.777, -2.67, -5.664], [-5.034, -3.56, -5.664], [-5.036, -0.889, -4.408], [-5.035, -4.45, -4.407], [-2.518, -0.891, -4.404], [-6.295, -1.778, -4.406], [-3.777, -5.339, -4.404], [-1.26, -1.779, -4.406], [-5.037, 2.669, -4.405], [-2.519, -4.451, -4.406], [-3.776, 1.783, -4.403], [-3.778, -1.779, -4.407], [-2.518, 0.0, -3.147], [-3.777, -2.67, -3.147], [-5.036, -3.561, -3.147], [-3.777, 0.89, -3.147], [0.0, 0.0, -3.147], [-1.259, -2.67, -3.147], [-2.518, -3.561, -3.147], [-1.259, 0.89, -3.147], [-5.036, 0.0, -3.147], [-6.294, -2.67, -3.147], [-3.777, -5.341, -1.888], [-2.518, -0.89, -1.888], [-3.777, -1.78, -1.888], [-5.036, -4.451, -1.888], [-6.294, -1.78, -1.888], [-5.036, 2.67, -1.888], [-1.259, -1.78, -1.888], [-2.518, -4.451, -1.888], [-3.777, 1.78, -1.888], [-5.036, -0.89, -1.888], [-2.518, -3.561, -0.629], [-1.259, 0.89, -0.629], [-2.518, 0.0, -0.629], [-3.777, -2.67, -0.629], [-5.036, 0.0, -0.629], [-6.294, -2.67, -0.629], [0.0, 0.0, -0.629], [-1.259, -2.67, -0.629], [-5.036, -3.561, -0.629], [-3.777, 0.89, -0.629], [-1.259, -1.78, 0.629], [-2.518, -4.451, 0.629], [-3.777, -5.341, 0.629], [-2.518, -0.89, 0.629], [-3.777, 1.78, 0.629], [-5.036, -0.89, 0.629], [-6.294, -1.78, 0.629], [-5.036, 2.67, 0.629], [-3.777, -1.78, 0.629], [-5.036, -4.451, 0.629], [0.0, 0.0, 1.888], [-1.259, -2.67, 1.888], [-2.518, -3.561, 1.888], [-1.259, 0.89, 1.888], [-5.036, -3.561, 1.888], [-3.777, 0.89, 1.888], [-5.036, 0.0, 1.888], [-6.294, -2.67, 1.888], [-2.518, 0.0, 1.888], [-3.777, -2.67, 1.888], [-6.294, -1.78, 3.147], [-5.036, 2.67, 3.147], [-1.259, -1.78, 3.147], [-2.518, -4.451, 3.147], [-3.777, -1.78, 3.147], [-5.036, -4.451, 3.147], [-3.777, 1.78, 3.147], [-5.036, -0.89, 3.147], [-3.777, -5.341, 3.147], [-2.518, -0.89, 3.147], [-6.294, -2.67, 4.407], [-2.517, 0.001, 4.406], [-5.037, 0.001, 4.406], [-2.516, -7.121, 4.408], [-1.258, 0.888, 4.406], [-2.519, -3.557, 4.405], [-3.777, 0.888, 4.405], [-3.778, -2.67, 4.406], [-1.26, -2.67, 4.407], [-5.036, -3.558, 4.404], [-6.296, -1.778, 5.663], [-5.036, -0.888, 5.665], [-2.521, -4.449, 5.662], [-3.779, -5.342, 5.662], [-2.52, -0.889, 5.665], [-5.039, 2.667, 5.662], [-3.779, -1.781, 5.664], [-3.779, 1.778, 5.662], [-1.263, -1.782, 5.665], [-5.037, -4.451, 5.661], [-2.521, -3.556, 6.925], [-7.553, -3.558, 6.921], [-5.04, 0.004, 6.927], [-3.779, -2.67, 6.928], [-2.521, 0.004, 6.929], [-1.262, -2.672, 6.926], [-1.259, 0.884, 6.922], [-3.78, 0.887, 6.926], [-6.295, -2.674, 6.924], [-5.036, -3.557, 6.924], [-2.524, -4.473, 8.149], [-1.261, -1.76, 8.153], [-5.038, -0.908, 8.157], [-3.782, -5.324, 8.152], [-3.78, -1.758, 8.16], [-5.037, 2.653, 8.151], [-2.521, -0.908, 8.162], [-6.297, -1.758, 8.15], [-3.778, 1.8, 8.156], [-5.037, -4.469, 8.157], [-5.039, -3.887, 9.084], [-3.781, -2.334, 9.091], [-2.527, -3.879, 9.081], [-5.042, -0.327, 9.086], [-3.784, -5.904, 9.085], [-2.526, -0.328, 9.094], [-1.256, -2.342, 9.085], [-5.036, 3.238, 9.083], [-3.782, 1.216, 9.088], [-6.305, -2.344, 9.085], [-1.114, -0.03, 11.31], [-2.302, -3.589, 11.314], [-6.094, -2.513, 11.438], [-4.794, 1.099, 11.447], [-2.987, -5.404, 13.14], [-1.699, -1.84, 13.169], [-2.883, 0.505, 13.281], [-4.131, -3.053, 13.245], [-6.729, -4.227, 13.382], [-5.472, -0.678, 13.353], [-2.256, -3.663, 15.29], [-1.004, -0.09, 15.31], [-4.776, 1.092, 15.31], [-6.05, -2.462, 15.289], [-3.536, -1.296, 15.333], [-4.776, -4.805, 15.334], [-5.349, -0.725, 17.36], [-6.588, -4.24, 17.37], [-2.857, 0.493, 17.336], [-4.063, -3.075, 17.392], [-1.587, -1.894, 17.367], [-2.854, -5.43, 17.373], [-3.389, -1.308, 19.412], [-4.661, -4.872, 19.424], [-0.904, -0.11, 19.366], [-2.149, -3.681, 19.503], [-4.677, 1.07, 19.406], [-5.921, -2.473, 19.434]]}}], "notes_on_the_results": {"notes": ["at hole barriers under 0.59 eV the Fermi level is inside r²SCAN's own valence band, whose holes may hold the barrier up", "the search could add or remove atoms at the chemical potentials given, as if from a reservoir, and the interface energy includes what that gained; had the two crystals been their only source, with pure elements left over, the same cells would give 1.28 J/m², or less if those elements reacted in turn"]}, "run_times": ["structure search with the learned potential PET-MAD, 3 runs (207 to 260 atoms): 1,563 to 1,799 s each on 16 vCPUs (AMD EPYC).", "r²SCAN relaxation in our DFT code, 3 runs (207 to 260 atoms): 341 to 520 s each on 16 vCPUs (AMD EPYC, Intel Xeon).", "r²SCAN single point in our DFT code, 3 runs (207 to 260 atoms): 389 to 2,354 s each on 16 vCPUs (AMD EPYC, Intel Xeon)."]}